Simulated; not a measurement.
{"material": "NiAl(110) on PtCoO₂(01−12) (delafossite structure)", "family": "metal films on ceramics with which they would react", "design": {"metal": "NiAl(110)", "substrate": "PtCoO2(01-12)"}, "interface": "NiAl(110) on PtCoO₂(01−12) (delafossite structure)", "metal_structure": "caesium chloride", "model": "A clean film on a clean face, at 0 K. It is strained to a common cell with at least six of its atoms to a layer, and never to a smaller one or a multiple of that, even where the two lattices match, so it usually meets the face at many different sites. The work of adhesion is the work to part them, or twice the metal's surface energy if that is less. The contact angle follows from it by the Young–Dupré equation.", "method": "r²SCAN+rVV10 with PAW at 450 eV, in the DFT code. The learned potential PET-MAD searched for the face's reconstruction and the film's placing, and DFT relaxed the lowest that it found, with the ceramic's lower half held and the film's outer layers rigid. There is no dipole correction. Each material's crystal and surface energy, and an insulator's band edges, were calculated once beforehand, and aren't among this design's timed runs.", "check_against_measurements": {"summary": "This method failed its check. On 45 pairs that would react, changes in the work of adhesion were 1.3 J/m² from those of liquid drops, mostly read at second hand, where 0.45 was allowed and predicting none gives 0.94. Under half of the large changes had the right sign. The drops' works were divided by 0.78, for temperature. A real drop lies on the products of its reaction, while this film lies on the unreacted crystal. The angle was not scored, and the height and any barrier are unchecked.", "properties": {}}, "known_limit": "There is no Hubbard U, and no spin unless the metal is a magnet, so the oxide's metal ions at the cut face may be poorly described.", "warnings": ["The film is perfectly ordered, and none of its elements is let gather at a face. Its contact angle is only formal."], "work_of_adhesion_J_per_m2": 2.45, "work_to_part_J_per_m2": 2.45, "work_to_part_before_sides_relax_J_per_m2": 2.87, "work_to_part_by_PET_MAD_J_per_m2": 2.01, "given_back_as_sides_relax_J_per_m2": {"film": 0.15, "ceramic": 0.27}, "contact_angle_degrees": 77, "metal_surface_energy_J_per_m2": 2.0, "ceramic_surface_energy_mean_of_both_faces_J_per_m2": 1.89, "first_layer_above_highest_ceramic_atom_angstrom": 1.74, "first_layer_to_nearest_ceramic_atom": {"Al–O": {"least_angstrom": 1.81, "mean_angstrom": 2.51, "film_atoms": 6, "film_atoms_near_the_least": 2, "near_means_within_angstrom": 0.35}, "Al–Co": {"least_angstrom": 2.37, "mean_angstrom": 2.89, "film_atoms": 6, "film_atoms_near_the_least": 3, "near_means_within_angstrom": 0.35}, "Al–Pt": {"least_angstrom": 2.53, "mean_angstrom": 2.99, "film_atoms": 6, "film_atoms_near_the_least": 3, "near_means_within_angstrom": 0.35}, "Ni–O": {"least_angstrom": 1.93, "mean_angstrom": 2.57, "film_atoms": 6, "film_atoms_near_the_least": 2, "near_means_within_angstrom": 0.35}, "Ni–Co": {"least_angstrom": 2.52, "mean_angstrom": 3.05, "film_atoms": 6, "film_atoms_near_the_least": 2, "near_means_within_angstrom": 0.35}, "Ni–Pt": {"least_angstrom": 2.63, "mean_angstrom": 3.05, "film_atoms": 6, "film_atoms_near_the_least": 4, "near_means_within_angstrom": 0.35}}, "in_the_top_angstrom_of_a_cell_of_the_bare_face": "1 O, 1 Co and 1 Pt", "area_angstrom2": 69.0, "film_principal_strains": [0.0526, -0.0531], "angle_as_laid_between_film_shortest_in_plane_bond_and_face_shortest_repeat_degrees": 12.3, "k_mesh": [3, 3, 1], "crystals": ["PtCoO₂ is indexed in R-3m, with a = 2.811 Å, c = 17.763 Å, as DFT relaxed it. It started from the Materials Project's entry mp-19210, which PET-MAD relaxed first.", "NiAl is indexed in Pm-3m, with a = 2.857 Å, as DFT relaxed it. It started from the Crystallography Open Database's entry 9008802, which PET-MAD relaxed first."], "structure_relaxed_by_PET_MAD": {"cell_angstrom": [[5.623, 6.14, 0.0], [-5.623, 6.14, 0.0], [0.0, 0.0, 26.987]], "elements": ["O", "O", "O", "O", "Co", "Co", "Co", "Co", "Pt", "Pt", "Pt", "Pt", "O", "O", "O", "O", "O", "O", "O", "O", "Co", "Co", "Co", "Co", "Pt", "Pt", "Pt", "Pt", "O", "O", "O", "O", "O", "O", "O", "O", "Co", "Co", "Co", "Co", "Pt", "Pt", "Pt", "Pt", "O", "O", "O", "O", "O", "O", "O", "O", "Co", "Co", "Co", "Co", "Pt", "Pt", "Pt", "Pt", "O", "O", "O", "O", "Al", "Al", "Al", "Al", "Al", "Al", "Ni", "Ni", "Ni", "Ni", "Ni", "Ni", "Al", "Al", "Al", "Al", "Al", "Al", "Ni", "Ni", "Ni", "Ni", "Ni", "Ni", "Al", "Al", "Al", "Al", "Al", "Al", "Ni", "Ni", "Ni", "Ni", "Ni", "Ni", "Al", "Al", "Al", "Al", "Al", "Al", "Ni", "Ni", "Ni", "Ni", "Ni", "Ni"], "positions_angstrom": [[2.811, 3.188, 5.5], [-0.001, 3.188, 5.5], [-0.001, 9.327, 5.5], [-2.812, 3.188, 5.5], [-1.407, 10.397, 6.016], [1.405, 4.258, 6.016], [1.405, 10.397, 6.016], [-1.407, 4.258, 6.016], [-2.812, 7.451, 6.072], [-0.001, 1.312, 6.072], [-0.001, 7.451, 6.072], [2.811, 7.451, 6.072], [2.811, 5.479, 6.495], [-0.001, 5.479, 6.495], [-0.001, 11.619, 6.495], [-2.812, 5.479, 6.495], [-1.406, 9.992, 7.828], [1.406, 3.852, 7.828], [1.406, 9.992, 7.828], [-1.406, 3.852, 7.828], [2.811, 5.004, 8.325], [-0.0, 5.004, 8.325], [-0.0, 11.143, 8.325], [-2.811, 5.004, 8.325], [-1.405, 8.072, 8.358], [1.406, 1.933, 8.358], [1.406, 8.072, 8.358], [-1.405, 1.933, 8.358], [-1.406, 6.148, 8.867], [-4.217, 6.148, 8.867], [1.406, 6.148, 8.867], [4.217, 6.148, 8.867], [2.82, 4.506, 10.157], [0.003, 4.506, 10.161], [0.007, 10.642, 10.164], [-2.81, 4.508, 10.16], [4.226, 5.642, 10.699], [1.415, 5.648, 10.687], [-4.213, 5.652, 10.704], [-1.407, 5.647, 10.7], [-2.803, 8.707, 10.664], [0.004, 2.57, 10.682], [0.001, 8.709, 10.689], [2.811, 8.708, 10.66], [-2.807, 6.798, 11.201], [0.005, 0.648, 11.233], [0.004, 6.781, 11.238], [2.822, 6.791, 11.202], [4.238, 5.106, 12.545], [1.431, 5.138, 12.499], [-4.207, 5.15, 12.552], [-1.413, 5.136, 12.541], [-2.8, 6.271, 13.115], [0.002, 0.127, 13.119], [0.022, 6.258, 13.079], [2.832, 6.238, 13.091], [-1.391, 9.303, 13.083], [1.425, 3.242, 13.033], [1.418, 9.359, 13.038], [-1.423, 3.197, 13.04], [-1.36, 7.358, 13.652], [-4.233, 7.439, 13.646], [1.439, 7.411, 13.57], [4.214, 7.407, 13.577], [-1.974, 11.3, 15.291], [0.91, 14.388, 15.276], [-3.877, 13.362, 15.352], [-0.982, 16.482, 15.298], [-5.654, 15.584, 15.254], [-2.973, 18.375, 15.493], [0.301, 11.852, 15.588], [-2.394, 8.885, 15.556], [-1.45, 13.895, 15.487], [-4.298, 10.824, 15.409], [-3.31, 15.939, 15.476], [-6.282, 12.86, 15.467], [-0.582, 12.881, 17.48], [-3.392, 9.826, 17.444], [-2.444, 14.896, 17.441], [-5.266, 11.839, 17.402], [-4.313, 16.928, 17.463], [-7.134, 13.896, 17.457], [-1.035, 10.325, 17.428], [1.773, 13.413, 17.381], [-2.922, 12.345, 17.395], [-0.099, 15.406, 17.376], [-4.807, 14.404, 17.343], [-1.966, 17.42, 17.433], [-1.979, 11.327, 19.466], [0.832, 14.396, 19.466], [-3.853, 13.373, 19.466], [-1.042, 16.443, 19.466], [-5.727, 15.42, 19.466], [-2.916, 18.489, 19.466], [0.364, 11.838, 19.466], [-2.448, 8.768, 19.466], [-1.51, 13.885, 19.466], [-4.322, 10.815, 19.466], [-3.385, 15.931, 19.466], [-6.196, 12.862, 19.466], [-0.573, 12.862, 21.487], [-3.385, 9.792, 21.487], [-2.448, 14.908, 21.487], [-5.259, 11.838, 21.487], [-4.322, 16.954, 21.487], [-7.133, 13.885, 21.487], [-1.042, 10.303, 21.487], [1.77, 13.373, 21.487], [-2.916, 12.35, 21.487], [-0.105, 15.42, 21.487], [-4.79, 14.396, 21.487], [-1.979, 17.466, 21.487]]}, "structure_relaxed_by_DFT": {"cell_angstrom": [[5.623, 6.14, 0.0], [-5.623, 6.14, 0.0], [0.0, 0.0, 26.987]], "elements": ["O", "O", "O", "O", "Co", "Co", "Co", "Co", "Pt", "Pt", "Pt", "Pt", "O", "O", "O", "O", "O", "O", "O", "O", "Co", "Co", "Co", "Co", "Pt", "Pt", "Pt", "Pt", "O", "O", "O", "O", "O", "O", "O", "O", "Co", "Co", "Co", "Co", "Pt", "Pt", "Pt", "Pt", "O", "O", "O", "O", "O", "O", "O", "O", "Co", "Co", "Co", "Co", "Pt", "Pt", "Pt", "Pt", "O", "O", "O", "O", "Al", "Al", "Al", "Al", "Al", "Al", "Ni", "Ni", "Ni", "Ni", "Ni", "Ni", "Al", "Al", "Al", "Al", "Al", "Al", "Ni", "Ni", "Ni", "Ni", "Ni", "Ni", "Al", "Al", "Al", "Al", "Al", "Al", "Ni", "Ni", "Ni", "Ni", "Ni", "Ni", "Al", "Al", "Al", "Al", "Al", "Al", "Ni", "Ni", "Ni", "Ni", "Ni", "Ni"], "positions_angstrom": [[2.811, 3.188, 5.5], [-0.001, 3.188, 5.5], [-0.001, 9.327, 5.5], [-2.812, 3.188, 5.5], [-1.407, 10.397, 6.016], [1.405, 4.258, 6.016], [1.405, 10.397, 6.016], [-1.407, 4.258, 6.016], [-2.812, 7.451, 6.072], [-0.001, 1.312, 6.072], [-0.001, 7.451, 6.072], [2.811, 7.451, 6.072], [2.811, 5.479, 6.495], [-0.001, 5.479, 6.495], [-0.001, 11.619, 6.495], [-2.812, 5.479, 6.495], [-1.406, 9.992, 7.828], [1.406, 3.852, 7.828], [1.406, 9.992, 7.828], [-1.406, 3.852, 7.828], [2.811, 5.004, 8.325], [0.0, 5.004, 8.325], [0.0, 11.143, 8.325], [-2.811, 5.004, 8.325], [-1.405, 8.072, 8.358], [1.406, 1.933, 8.358], [1.406, 8.072, 8.358], [-1.405, 1.933, 8.358], [-1.406, 6.148, 8.867], [-4.217, 6.148, 8.867], [1.406, 6.148, 8.867], [4.217, 6.148, 8.867], [2.818, 4.501, 10.159], [0.001, 4.5, 10.163], [0.004, 10.636, 10.168], [-2.813, 4.505, 10.162], [4.224, 5.643, 10.703], [1.416, 5.647, 10.687], [-4.216, 5.652, 10.711], [-1.41, 5.649, 10.699], [-2.808, 8.701, 10.664], [0.0, 2.568, 10.686], [0.001, 8.706, 10.693], [2.815, 8.706, 10.659], [-2.812, 6.8, 11.201], [0.003, 0.651, 11.233], [0.004, 6.784, 11.226], [2.822, 6.793, 11.198], [4.229, 5.106, 12.53], [1.43, 5.129, 12.486], [-4.216, 5.144, 12.545], [-1.411, 5.131, 12.519], [-2.8, 6.242, 13.145], [-0.01, 0.11, 13.143], [0.021, 6.232, 13.082], [2.823, 6.214, 13.11], [-1.391, 9.29, 13.057], [1.422, 3.226, 13.002], [1.414, 9.34, 13.013], [-1.424, 3.184, 13.021], [-1.351, 7.351, 13.644], [-4.241, 7.437, 13.653], [1.435, 7.396, 13.561], [4.199, 7.401, 13.581], [-1.959, 11.327, 15.288], [0.932, 14.401, 15.278], [-3.885, 13.349, 15.337], [-0.958, 16.524, 15.273], [-5.634, 15.645, 15.228], [-2.978, 18.377, 15.507], [0.295, 11.894, 15.597], [-2.356, 8.898, 15.533], [-1.432, 13.935, 15.472], [-4.263, 10.812, 15.337], [-3.283, 15.959, 15.429], [-6.314, 12.905, 15.44], [-0.596, 12.901, 17.473], [-3.401, 9.83, 17.412], [-2.462, 14.903, 17.417], [-5.259, 11.852, 17.356], [-4.313, 16.935, 17.439], [-7.146, 13.893, 17.448], [-1.041, 10.332, 17.415], [1.752, 13.414, 17.364], [-2.925, 12.36, 17.37], [-0.111, 15.418, 17.343], [-4.826, 14.424, 17.285], [-1.953, 17.418, 17.424], [-2.0, 11.322, 19.439], [0.811, 14.392, 19.439], [-3.874, 13.368, 19.439], [-1.063, 16.438, 19.439], [-5.748, 15.415, 19.439], [-2.937, 18.485, 19.439], [0.343, 11.834, 19.439], [-2.468, 8.764, 19.439], [-1.531, 13.88, 19.439], [-4.343, 10.81, 19.439], [-3.406, 15.927, 19.439], [-6.217, 12.857, 19.439], [-0.594, 12.857, 21.46], [-3.406, 9.787, 21.46], [-2.468, 14.903, 21.46], [-5.28, 11.834, 21.46], [-4.343, 16.95, 21.46], [-7.154, 13.88, 21.46], [-1.063, 10.299, 21.46], [1.748, 13.368, 21.46], [-2.937, 12.345, 21.46], [-0.126, 15.415, 21.46], [-4.811, 14.392, 21.46], [-2.0, 17.461, 21.46]]}, "notes_on_the_results": {"warnings": ["By PET-MAD's energies of known phases, these two would react, by 0.68 eV an atom. This is their contact before any new phase has grown."]}, "run_times": ["search of a film's placings with PET-MAD (112 atoms): 52 s on 16 vCPUs (Intel Xeon).", "r²SCAN+rVV10 relaxation of a slab, 5 runs (48 to 112 atoms): 54 to 344 s each on 16 vCPUs (AMD EPYC)."]}